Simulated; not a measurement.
{"formula": "SrNi4Ge2", "space_group": "I4/mcm", "property": "orbital make-up of the electronic states", "method": {"name": "r²SCAN, with Löwdin's projections of the states", "program": "our DFT code", "known_error": "In our tests on 61 crystals, our DFT code and VASP agreed within 0.05 eV on a centre and 1 point on a share nine times in ten, but another choice of orbitals often changes a share by 10 to 60% of itself, and typically moves a centre by 0.1 eV, or by 0.3 for an early metal's d and 0.7 for a metal's p."}, "notes": ["Our DFT code projects the states on free atoms' orbitals, made orthogonal by Löwdin's method, and our own script averages over energy, so counts and shares are approximate.", "A shell's centre is the mean energy of the middle 80% of its filled states, over all its element's atoms, and its marks are the means around their 10% and 90% points. Its count includes its share of the bonds, so a formally empty shell has one too.", "Energies are from the Fermi level, and states are counted down to −12 eV, or −17 for Ge 4s and Ge 4p. A shell may have gaps between its marks, so its centre is a mean and needn't be a level. Weight in a distant band can pull a mark far out, and the centre too.", "Densities of states are of both spins, and are converged to about 5%, except beside narrow peaks and in dips. Those at the Fermi level are averaged over about 0.1 eV, so beside a steep edge they take in its tail.", "The rest of the states lies in shells that aren't named, such as most elements' outer s, or in no orbital, as between the atoms. Most metals' empty p shells aren't projected on, so their neighbours' counts and shares take in part of that weight.", "The empty d shell of Sr is projected on for the shares, and not for the counts.", "The d shell of Sr is wide enough to take in part of the neighbours' states, so its weight at the Fermi level can be too high."], "structure": {"cell": {"a": 7.543, "c": 7.25}, "sites": [["Sr", "4a", 0, 0, 0.25], ["Ni", "16l", 0.1411, 0.6411, 0.1629], ["Ge", "8h", 0.3452, 0.8452, 0]], "relaxed_in": "r²SCAN", "starting_structure": "a calculated one, made by putting other elements into a structure from the Materials Project or the Crystallography Open Database and relaxing it with the learned potential PET-OMat"}, "values": {"filled_shells": {"Ni 3d": {"electrons_per_atom": 8.9, "centre_eV": -1.83, "lower_mark_eV": -3.5, "upper_mark_eV": -0.6}, "Ge 4s": {"electrons_per_atom": 1.5, "centre_eV": -9.38, "lower_mark_eV": -10.7, "upper_mark_eV": -5.1}, "Ge 4p": {"electrons_per_atom": 3.3, "centre_eV": -3.75, "lower_mark_eV": -5.8, "upper_mark_eV": -1.0}}, "states_at_the_fermi_level_per_eV_per_atom": 0.59, "mean_states_per_eV_per_atom_in_ranges_from_the_fermi_level": {"−1.5 to 0 eV": 1.57, "−0.3 to 0 eV": 0.65, "0 to 0.3 eV": 0.51, "0 to 1.5 eV": 0.43}, "shares_at_the_fermi_level_percent": {"Ni 3d": 64, "Ge 4p": 19, "Sr 4d": 7, "Ge 4s": 2, "the rest": 8}, "states_at_the_fermi_level_per_eV_per_atom_of_its_element": {"Sr 4d": 0.29, "Ni 3d": 0.66, "Ge 4s": 0.048, "Ge 4p": 0.38}}, "ground_state": {"method": "r²SCAN", "program": "our DFT code", "energy_above_hull_meV_per_atom": 67, "magnetic_order": "none"}, "notes_on_the_results": {"notes": ["Within 1.5 eV of the Fermi level the density of states, per eV and atom and averaged over about 0.1 eV, is highest (2.22) at −0.85 eV. It stays above half of that from −1.68 to −0.33 eV, which reaches beyond those 1.5 eV. Within 1.5 eV of the Fermi level it is lowest (0.22) at the upper end of that range."]}, "run_times": {"this_property": ["Our DFT code, r²SCAN single point with density of states, 2 runs (14 atoms, 7×7×7 k-mesh, 13×13×13 k-mesh for the density of states): 34 s each on 16 vCPUs (AMD EPYC).", "Of these, the runs added for the analysis of the shells (methods run: r²SCAN) used 9.1 vCPU-minutes.", "Of these, the runs added for the analysis of the Fermi level (methods run: r²SCAN) used 9.1 vCPU-minutes.", "A calculation may also rest on runs that weren't added for it."]}}